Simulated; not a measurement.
{"title": "A matched pair for the selective deposition of HfO₂: HfCl₄, with butanal as the inhibitor, on oxidised Mo and on SiO₂", "precursor": "HfCl₄ [hafnium tetrachloride]", "inhibitor": "butanal", "series": ["Selective deposition: HfCl₄ [hafnium tetrachloride], after butanal, on two surfaces. The first is each member in turn, and the second is amorphous SiO₂ with 4.1 OH per nm²", "Selective deposition: HfCl₄ [hafnium tetrachloride], after each inhibitor, on two surfaces. The first is amorphous MoO₃ with 4.1 OH per nm² (a model of molybdenum's native oxide), and the second is amorphous SiO₂ with 4.1 OH per nm²"], "method": "Plane-wave PAW DFT, on periodic slabs. Learned potentials quenched any glass and proposed the poses and paths, and r²SCAN+rVV10 refined the lowest, so it gives the structures, bond lengths and charges. The other functionals' energies are single points on those structures, with hybrids only where the slab has a gap. A lower pose or path may exist, and only a few sorts of first reaction were searched. On a layer those were up to three sorts at what is left of the surface, and one attack on the inhibitor.", "known_errors": "Such calculations failed our test of whether they predict a measured selectivity. A kinetic rule, which we fixed beforehand, turned their energies into a call of growth on one surface, on the other, or with no selectivity. It was right for 22 of 50 published cases (44%), where always saying “no selectivity” is right for 25. Of the 25 selective cases it got 6 and had 3 backwards, and it called 9 of the other 25 selective. Where all the functionals agreed it was right for 19 of 38. On 24 further cases it got 11, as does that same guess. This tests the slabs, the energies and that rule together, and says nothing of any one energy's accuracy. The simpler comparisons of rates that are given here weren't tested themselves, and neither they nor the methods' agreement should be read as a forecast of whether or where a film grows. Each surface is one small, ideal patch, which is taken to stay as it is. A rate is that of the most reactive site that was found, however scarce, so a face with few such sites can seem as reactive as one with many. Steps, grain boundaries, dirt, later reactions, the precursor's decomposition in the gas and the growth of nuclei are left out, so a ratio of first steps' rates isn't a film's selectivity. This method's transition states missed our check against measurements: r²SCAN+rVV10 put 18 of 19, mostly of small molecules on silicon and metals, lower against the gas than experiments do, and was off by 0.38 eV on average (76% of their mean size, or 3.7 decades in a rate at 250 °C), and rev-vdW-DF2 by 0.30 eV (59%). A second check judged r²SCAN+rVV10's mean errors by pass marks that we fixed beforehand. Its measurements are mostly of small molecules, and its desorptions mostly of weakly bound ones, near 200 K. The 55 free-energy barriers to desorption from metals were 22% off, mostly too high, which passes, but is no better than guessing one value for all (rev-vdW-DF2 was 30% off, mostly too low, and misses). Without Au and Ag r²SCAN+rVV10's error is 32%, which would miss. The 31 on bare oxides and graphite were 18% off, which passes (rev-vdW-DF2 was 29% off, and misses). The 20 prefactors of desorption were 1.5 decades off, mostly too high, which only just passes, but is no better than guessing one value for all. The 16 free-energy barriers to a first reaction on metals were 26% off, mostly too low, which misses (rev-vdW-DF2 was 26% off, mostly too low, and misses). The 14 free-energy barriers to a layer's decomposition on metals were 51% off, mostly too high, which misses, and is no better than guessing one value for all (rev-vdW-DF2 was 50% off, and misses). The worst was four times too high, in a perfect layer that left its fragments no free site, and 3 more layers gave no value. The 10 chances that a precursor reacts at a collision were 4.2 decades off, too high in 8, which misses, and is no better than guessing one value for all (rev-vdW-DF2 was 4.0 decades off, too high in 8, and misses). About half of those references are our estimates from the dose that saturates a face, whereas the calculation is for its best site. The 12 chances that H₂ or CH₄ reacts at a collision with a metal were 1.6 decades off, too high in 12, which passes (rev-vdW-DF2 was 1.0 decades off, too high in 10, and passes). The 43 full layers' densities were 27% off, which misses. On metals the outcome was right for 42 of 43 molecules that react on heating, and 18 of 27 that leave whole, which misses. Another 5 of its slowest cases hadn't ended. No rate was checked for a precursor of Mo, Ru or Hf, on a native oxide, or for any precursor on a layer. The SiO₂ slab isn't in its lowest form. The values here count from the slab as it was prepared, unless they say otherwise.", "definitions": "Energies are electronic ones, in eV, with no zero-point term. A binding energy, a top and a reaction energy count from the surface and the molecule apart, and are negative where they lie lower. A reaction's top is its highest saddle, or what stands in for one, and its products may lie higher still. Its barrier is that top above the whole molecule's bound state, as it's given. No barrier was searched between that state and the gas or a path's start, so the desorption barrier is taken as the binding's size. A reaction's values are those of the site where its path was followed, and its product may lie lower at another. A table of the fastest reaction's rates takes each method's own fastest at each temperature. But on a layer each reaction's way in from the gas was followed too, and gives the top where it's the harder step. A star marks what is bound to the surface, and ·H a molecule or ligand that has taken up a hydrogen.", "rates": {"about": "Rates are by transition-state theory, from each named method's energies on r²SCAN+rVV10's structures, with a value for each temperature. The spread is the range of the methods' logarithms. rev-vdW-DF2 and optB88-vdW are close kin, so their agreement shows little. Gases are ideal, with their translation, rigid rotation, symmetry number and spin. Calculated vibrations are r²SCAN+rVV10's harmonic ones, of the whole molecule and of the surface's light atoms that it engages. A small imaginary one counts as real, and any under 50 cm⁻¹ is raised to that. Estimated vibrations come from a rule of ours, which turns a gas's rigid motions into soft vibrations and is fitted to calculated ones, so their prefactors are only typical ones. On 919 calculated states, most of them outside that fit, it misses the free energy's thermal part by 12% on average (about 13-fold in a rate at 280 °C), and by far more with bulky ligands, so it's shifted to match a like calculated state where there is one. Every site is taken to cover 0.2 nm², to match the calculated one, to ignore its neighbours and to trap each molecule that strikes it while it's empty. Desorption follows from that by detailed balance. “At once” marks a constant over kT/h, about 10¹³ s⁻¹, where this theory fails and no spread is given. A reaction's rate is how fast an unreacted site is converted for good, if that were its only reaction. A product can fall back until its by-product leaves, or until a further step uses it up, which is assumed to take a second. Only the time that a site spends unreacted is counted, so a rate can exceed that step's. The rate includes the wait for a molecule, so it can't exceed the collisions, and methods that all reach that limit may still differ on the barrier. Tunnelling, other conformers and a weakly bound molecule's free gliding are left out, so the spread isn't the whole error. These are single steps on an ideal face, and not rates of growth.", "celsius": [150, 250, 350], "pressures_Pa": {"precursor": 10, "inhibitor": 100}}, "surfaces": {"oxidised Mo": {"is": "amorphous MoO₃ with 4.1 OH per nm² (a model of molybdenum's native oxide)", "note": "This is one patch of 1.5 nm² of one glass, whose sites differ from each other and from other patches'. It has a hollow about 5 Å deep. All of its Mo is Mo(VI), where a real native oxide has lower oxides and the metal beneath it, which can take or give electrons.", "slab's_band_edges_from_the_vacuum_eV": {"r²SCAN+rVV10": {"highest_filled": -8.36, "lowest_empty": -6.07}, "HSE06-D3(BJ)": {"highest_filled": -9.15, "lowest_empty": -5.84}}}, "SiO₂": {"is": "amorphous SiO₂ with 4.1 OH per nm²", "note": "This is one patch of 1.5 nm² of one glass, whose sites differ from each other and from other patches'. It has strained small rings, and hollows about 5 Å deep.", "slab's_band_edges_from_the_vacuum_eV": {"r²SCAN+rVV10": {"highest_filled": -8.15, "lowest_empty": -1.93}, "HSE06-D3(BJ)": {"highest_filled": -9.09, "lowest_empty": -1.75}}}}, "precursor_on_the_clean_surfaces": {"oxidised Mo": {"cell": "1.46 nm², 105 atoms before the gas, 1×1 k-points and 540 eV", "doubts": ["Some of these results are doubtful; see the notes after them."], "whole_molecule": {"held_by": "2 bonds between its Hf and the face's O, 1 bond between its Cl and the face's Mo and 2 hydrogen bonds between its Cl and the face's H", "shortest_distances_Å": {"its Hf to the face's O": 2.16, "its Cl to the face's Mo": 2.8, "its Cl to the face's H": 2.08}, "its_most_stretched_bond": "Hf–Cl, by 14%", "bader_charge_of_the_bound_molecule_e": 0.04, "binding_energy_eV": {"r²SCAN+rVV10": -1.42, "rev-vdW-DF2": -1.02, "optB88-vdW": -1.31, "HSE06-D3(BJ)": -1.11, "ωB97M-V": -1.25, "spread": "0.40 eV (28%)"}, "vibrations": "calculated", "desorption": {"log10_prefactor_per_second_at_250_C": 17.4, "log10_rate_constant_per_second": {"r²SCAN+rVV10": [1.6, 4.7, 6.7], "rev-vdW-DF2": [6.3, 8.4, 9.9], "optB88-vdW": [2.9, 5.7, 7.6], "HSE06-D3(BJ)": [5.3, 7.7, 9.2], "ωB97M-V": [3.6, 6.3, 8.1], "spread": [4.7, 3.7, 3.2]}}}, "fastest_reaction_by_r²SCAN+rVV10_at_250_C": {"equation": "O–H* + HfCl₄ → O–HfCl₃* + HCl", "sort": "exchange of its Cl with the face's O–H", "lengths_at_its_top_Å": {"O–H, parting": 1.4, "H–Cl, forming": 1.42, "Hf–O, forming": 2.15}, "barrier_eV": {"r²SCAN+rVV10": 0.74, "rev-vdW-DF2": 0.53, "optB88-vdW": 0.65, "HSE06-D3(BJ)": 0.59, "ωB97M-V": 0.81, "spread": "0.28 eV (38%)"}, "top_eV": {"r²SCAN+rVV10": -0.68, "rev-vdW-DF2": -0.49, "optB88-vdW": -0.66, "HSE06-D3(BJ)": -0.51, "ωB97M-V": -0.44, "spread": "0.24 eV (35%)"}, "desorption_barrier_of_the_by_product_eV": {"r²SCAN+rVV10": 0.61, "rev-vdW-DF2": 0.5, "optB88-vdW": 0.6, "HSE06-D3(BJ)": 0.55, "ωB97M-V": 0.54, "spread": "0.11 eV (18%)"}, "vibrations": "calculated", "log10_prefactor_per_second_at_250_C": 12.7}, "log10_rate_of_the_fastest_reaction_per_site_per_second": {"r²SCAN+rVV10": [2.8, 4.0, 3.9], "rev-vdW-DF2": [4.0, 3.7, 3.2], "optB88-vdW": [4.0, 4.1, 3.9], "HSE06-D3(BJ)": [4.0, 3.7, 3.3], "ωB97M-V": [3.6, 3.5, 2.9], "spread": [1.2, 0.6, 1.0]}, "other_reactions": [{"equation": "HfCl₄ → HfCl₃* + Cl*", "doubts": ["Some of these results are doubtful; see the notes after them."], "r²SCAN+rVV10": {"top_eV": -0.71, "reaction_energy_eV": -1.01}, "notes_on_the_results": {"doubts": ["Its top is a constrained structure, and no saddle.", "At 250 °C its product mostly falls back."]}}], "notes_on_the_results": {"doubts": ["The face has rearranged under the bound molecule, in that 1 of its Mo–O and 1 of its O–H bonds parted. The binding includes that, and no barrier to it was searched for.", "D3's coefficients for Mo switch near these structures, by a step of about 0.18 eV for each such atom, so HSE06-D3(BJ)'s values are less sure."]}}, "SiO₂": {"cell": "1.45 nm², 101 atoms before the gas, 1×1 k-points and 540 eV", "whole_molecule": {"held_by": "2 bonds between its Hf and the face's O and 2 hydrogen bonds between its Cl and the face's H", "shortest_distances_Å": {"its Hf to the face's O": 2.32, "its Cl to the face's H": 2.36}, "its_most_stretched_bond": "Hf–Cl, by 6%", "bader_charge_of_the_bound_molecule_e": -0.04, "binding_energy_eV": {"r²SCAN+rVV10": -1.32, "rev-vdW-DF2": -1.03, "optB88-vdW": -1.28, "HSE06-D3(BJ)": -1.36, "ωB97M-V": -1.44, "spread": "0.41 eV (31%)"}, "vibrations": "calculated", "desorption": {"log10_prefactor_per_second_at_250_C": 17.4, "log10_rate_constant_per_second": {"r²SCAN+rVV10": [3.0, 5.7, 7.6], "rev-vdW-DF2": [6.4, 8.5, 9.9], "optB88-vdW": [3.5, 6.2, 8.0], "HSE06-D3(BJ)": [2.5, 5.4, 7.3], "ωB97M-V": [1.6, 4.6, 6.7], "spread": [4.8, 3.9, 3.2]}}}, "fastest_reaction_by_r²SCAN+rVV10_at_250_C": {"equation": "O–H* + HfCl₄ → O–HfCl₃* + HCl", "sort": "exchange of its Cl with the face's O–H", "lengths_at_its_top_Å": {"O–H, parting": 1.39, "H–Cl, forming": 1.43, "Hf–O, forming": 2.1}, "barrier_eV": {"r²SCAN+rVV10": 0.59, "rev-vdW-DF2": 0.57, "optB88-vdW": 0.59, "HSE06-D3(BJ)": 0.63, "ωB97M-V": 0.72, "spread": "0.15 eV (25%)"}, "top_eV": {"r²SCAN+rVV10": -0.73, "rev-vdW-DF2": -0.47, "optB88-vdW": -0.69, "HSE06-D3(BJ)": -0.73, "ωB97M-V": -0.72, "spread": "0.26 eV (36%)"}, "desorption_barrier_of_the_by_product_eV": {"r²SCAN+rVV10": 0.5, "rev-vdW-DF2": 0.4, "optB88-vdW": 0.49, "HSE06-D3(BJ)": 0.43, "ωB97M-V": 0.49, "spread": "0.10 eV (20%)"}, "vibrations": "calculated", "log10_prefactor_per_second_at_250_C": 12.5}, "log10_rate_of_the_fastest_reaction_per_site_per_second": {"r²SCAN+rVV10": [4.2, 4.1, 4.0], "rev-vdW-DF2": [4.1, 3.7, 3.1], "optB88-vdW": [4.2, 4.1, 4.0], "HSE06-D3(BJ)": [4.2, 4.1, 4.0], "ωB97M-V": [4.1, 4.1, 4.0], "spread": [0.1, 0.4, 0.9]}}}, "inhibitor_on_the_clean_surfaces": {"oxidised Mo": {"cell": "1.46 nm², 105 atoms before the gas, 1×1 k-points and 540 eV", "doubts": ["Some of these results are doubtful; see the notes after them."], "whole_molecule": {"held_by": "2 hydrogen bonds between its O and the face's H", "shortest_distances_Å": {"its O to the face's H": 1.7}, "bader_charge_of_the_bound_molecule_e": 0.08, "binding_energy_eV": {"r²SCAN+rVV10": -1.07, "rev-vdW-DF2": -0.98, "optB88-vdW": -1.16, "HSE06-D3(BJ)": -0.93, "ωB97M-V": -0.99, "spread": "0.23 eV (21%)"}, "vibrations": "calculated", "desorption": {"log10_prefactor_per_second_at_250_C": 17.5, "log10_rate_constant_per_second": {"r²SCAN+rVV10": [6.3, 8.5, 9.9], "rev-vdW-DF2": [7.4, 9.3, 10.6], "optB88-vdW": [5.2, 7.6, 9.2], "HSE06-D3(BJ)": [8.0, 9.8, 11.0], "ωB97M-V": [7.2, 9.2, 10.5], "spread": [2.8, 2.2, 1.8]}}}, "fastest_reaction_by_r²SCAN+rVV10_at_250_C": {"equation": "O–H* + butanal → O–(butanal·H)*", "doubts": ["Some of these results are doubtful; see the notes after them."], "sort": "addition of the face's O–H across its C=O bond", "lengths_at_its_top_Å": {"O–H, parting": 1.4, "H–O, forming": 1.09, "C–O, forming": 2.2}, "bader_charge_of_the_gas's_atoms_at_its_end_e": 0.01, "barrier_eV": {"r²SCAN+rVV10": 0.52, "rev-vdW-DF2": 0.49, "optB88-vdW": 0.51, "HSE06-D3(BJ)": 0.64, "ωB97M-V": 0.74, "spread": "0.25 eV (48%)"}, "vibrations": "calculated and estimated", "log10_prefactor_per_second_at_250_C": 11.8, "notes_on_the_results": {"doubts": ["A constrained structure stands in for its transition state, so its rate is rough. By r²SCAN+rVV10 at 250 °C its product mostly falls back, so its rate rests on the assumed further step, and would be higher if that is quicker.", "Its reaction energy is that of a lower form of the product, to which no way was calculated."]}}, "other_reactions": [{"equation": "butanal → butanal*, bound by its C and its O", "doubts": ["Some of these results are doubtful; see the notes after them."], "notes_on_the_results": {"doubts": ["At 250 °C its product mostly falls back.", "Another proposed path, which might be lower, came to nothing in DFT.", "A path with a saddle 0.11 eV lower was passed over, for its poorer product or its other stages."]}}, {"equation": "butanal → C₄H₇O* + H*, as an enolate", "notes_on_the_results": {"doubts": ["At 250 °C its product mostly falls back."]}}, {"equation": "butanal → C₄H₇O* + H*, by C–H scission", "doubts": ["Some of these results are doubtful; see the notes after them."], "notes_on_the_results": {"doubts": ["Its top is a constrained structure, and no saddle."]}}], "notes_on_the_results": {"doubts": ["D3's coefficients for Mo switch near these structures, by a step of about 0.17 eV for each such atom, so HSE06-D3(BJ)'s values are less sure."]}}, "SiO₂": {"cell": "1.45 nm², 101 atoms before the gas, 1×1 k-points and 540 eV", "whole_molecule": {"held_by": "2 hydrogen bonds between its O and the face's H", "shortest_distances_Å": {"its O to the face's H": 1.8}, "bader_charge_of_the_bound_molecule_e": 0.05, "binding_energy_eV": {"r²SCAN+rVV10": -1.19, "rev-vdW-DF2": -1.14, "optB88-vdW": -1.36, "HSE06-D3(BJ)": -1.23, "ωB97M-V": -1.19, "spread": "0.22 eV (18%)"}, "vibrations": "calculated", "desorption": {"log10_prefactor_per_second_at_250_C": 18.0, "log10_rate_constant_per_second": {"r²SCAN+rVV10": [5.1, 7.6, 9.2], "rev-vdW-DF2": [5.7, 8.1, 9.6], "optB88-vdW": [3.0, 5.9, 7.8], "HSE06-D3(BJ)": [4.6, 7.2, 8.9], "ωB97M-V": [5.1, 7.6, 9.2], "spread": [2.7, 2.2, 1.8]}}}, "fastest_reaction_by_r²SCAN+rVV10_at_250_C": {"equation": "O–H* + butanal → O–(butanal·H)*", "doubts": ["Some of these results are doubtful; see the notes after them."], "sort": "addition of the face's O–H across its C=O bond", "lengths_at_its_top_Å": {"O–H, parting": 1.63, "H–O, forming": 1.02, "C–O, forming": 2.07}, "bader_charge_of_the_gas's_atoms_at_its_end_e": -0.03, "barrier_eV": {"r²SCAN+rVV10": 1.19, "rev-vdW-DF2": 1.15, "optB88-vdW": 1.25, "HSE06-D3(BJ)": 1.35, "ωB97M-V": 1.41, "spread": "0.26 eV (22%)"}, "vibrations": "calculated", "log10_prefactor_per_second_at_250_C": 12.4, "notes_on_the_results": {"doubts": ["By r²SCAN+rVV10 at 250 °C its product mostly falls back, so its rate rests on the assumed further step, and would be higher if that is quicker."]}}, "other_reactions": [{"equation": "butanal → C₄H₈O*, with new covalent bonds"}]}}, "inhibitor_layers": {"oxidised Mo": {"form": "a layer of C₄H₈O from butanal, held by O–Mo and C–O bonds (butanal → C₄H₈O*)", "doubts": ["Some of these results are doubtful; see the notes after them."], "molecules_in_the_cell": 7, "molecules_per_nm2": 4.8, "height_Å": 3.8, "bonds_to_the_face": {"C–O": {"for_each_molecule": 1.0, "mean_Å": 1.41}, "C–Mo": {"for_each_molecule": 0.3, "mean_Å": 2.58}, "O–Mo": {"for_each_molecule": 0.7, "mean_Å": 1.92}}, "hydrogen_bonds": {"the face's O–H to its O": {"for_each_molecule": 0.3, "mean_Å": 2.21}}, "share_of_the_face_hidden_from_above": 0.93, "widest_opening_from_above_Å": 1.6, "widest_opening_with_one_missing_Å": 1.6, "face's_protons_left_in_the_cell": {"O–H": 4}, "energy_of_adding_the_first_eV": {"r²SCAN+rVV10": -0.75, "rev-vdW-DF2": -0.57, "optB88-vdW": -0.66, "HSE06-D3(BJ)": -0.75, "ωB97M-V": -0.7, "spread": "0.18 eV (24%)"}, "notes_on_the_results": {"doubts": ["By r²SCAN+rVV10 this form wouldn't be taken up in 100 s at 100 Pa and then stay for a second, between 100 and 300 °C, so the layer may not form.", "A proton moved as the first molecule relaxed, so that its energy is that of C₄H₉O, and not quite its equation's.", "D3's coefficients for Mo switch near these structures, by a step of about 0.17 eV for each such atom, so HSE06-D3(BJ)'s values are less sure."]}}, "SiO₂": {"no_layer": "No layer was built, since by r²SCAN+rVV10 the whole molecule leaves within a second even at 100 °C, and no reaction that was found would leave a lasting product within an hour at 1 kPa and up to 400 °C."}}, "precursor_on_a_full_layer": {"oxidised Mo": "It wasn't calculated, since this layer isn't shown to stay at any of these temperatures, by any of the methods."}, "precursor_on_a_layer_with_one_molecule_missing": {"oxidised Mo": "It wasn't calculated, since this layer isn't shown to stay at any of these temperatures, by any of the methods."}, "comparison": {"about": "These are calculated steps on ideal slabs, and no forecast of whether or where a film grows, even where the methods agree. A rule that we built on such steps called 22 of 50 published cases of selective deposition rightly (44%), where always saying “no selectivity” gets 25. What follows comes from the same states as the rates above. The precursor's uptake is how often an empty site gains it for at least a second. Where the bound molecule stays that long, every collision is assumed to count, less any that a calculated saddle before that state turns back. Otherwise it's the collisions times the chance of its likeliest reaction that leaves its central atom there. It has a range where a product can fall back or carry that atom off, or where the whole molecule, if it ignored its neighbours, would fill most sites but leaves within a second, as the further step that uses that state up takes a second or no time. Where r²SCAN+rVV10 has a by-product leave within that second, its calculated exit is the further step, and gives no range. By our own criterion the inhibitor stays where a lone molecule takes the layer's form within 100 s at 100 Pa, and then can't return to the gas within a second. A form that loses an H to a metal, or an acidic one to a bare metallic nitride's N or a metal's adsorbed O (whose hop to the metal is assumed), stays instead unless it's over 0.2 eV uphill in free energy, with that H adsorbed or gone as H₂ at 0.1 Pa, and always where we lack the H's energy. The layer is then taken to be complete, unless heat removes one of its molecules, or takes one over the top of a scission on a metal (other than a β hydrogen's), within a second, which may only thin it, and the precursor then has no rate. Nor has it where a form that wouldn't last crosses such a top, or loses one of two fragments other than H, sooner than it returns to the gas. Otherwise, where no form stays the surface is taken to be clean, though a few molecules may still break there, and where only another form does, whose layer wasn't calculated, the precursor has no rate. A layer is full by our own cut-off on what a further molecule gains, and a missing molecule's site is as it was before the inhibitor came. Further bonds, cross-links and reactions of a molecule's leftover ligands are left out, and only a few sorts of loss were searched. A form that has given off a by-product is assumed not to return, though on a hydroxylated oxide it might, by taking a neighbouring OH's proton.", "the_inhibitor's_fate": {"oxidised Mo": {"r²SCAN+rVV10": ["doesn't stay", "doesn't stay", "doesn't stay"], "rev-vdW-DF2": ["doesn't stay", "doesn't stay", "doesn't stay"], "optB88-vdW": ["doesn't stay", "doesn't stay", "doesn't stay"], "HSE06-D3(BJ)": ["doesn't stay", "doesn't stay", "doesn't stay"], "ωB97M-V": ["doesn't stay", "doesn't stay", "doesn't stay"]}, "SiO₂": {"r²SCAN+rVV10": ["reacts too slowly to stay", "reacts too slowly to stay", "reacts too slowly to stay"], "rev-vdW-DF2": ["reacts too slowly to stay", "reacts too slowly to stay", "reacts too slowly to stay"], "optB88-vdW": ["reacts too slowly to stay", "reacts too slowly to stay", "reacts too slowly to stay"], "HSE06-D3(BJ)": ["reacts too slowly to stay", "reacts too slowly to stay", "reacts too slowly to stay"], "ωB97M-V": ["reacts too slowly to stay", "reacts too slowly to stay", "reacts too slowly to stay"]}}, "log10_of_the_precursor's_uptake_on_oxidised Mo_over_that_on_SiO₂": {"without the inhibitor": {"r²SCAN+rVV10": [0.0, -0.1, -0.2], "rev-vdW-DF2": [-0.1, 0.0, 0.2], "optB88-vdW": [0.0, 0.0, -0.1], "HSE06-D3(BJ)": [-0.2, -0.4, -0.7], "ωB97M-V": [-0.2, -0.6, -1.1], "spread": [0.2, 0.6, 1.3]}}, "at_250_C": {"the inhibitor": "By r²SCAN+rVV10, on oxidised Mo the inhibitor doesn't stay, and on SiO₂ it reacts too slowly to stay.", "without the inhibitor": "By r²SCAN+rVV10, on oxidised Mo the precursor is taken up by reacting (O–H* + HfCl₄ → O–HfCl₃* + HCl), at about 10^4 s⁻¹. On SiO₂ the precursor is taken up by reacting (O–H* + HfCl₄ → O–HfCl₃* + HCl), at about 10^4 s⁻¹. Its calculated uptake is within tenfold on the two by all 5 methods. It's over 1 s⁻¹ on both by all 5 methods."}}}